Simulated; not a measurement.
{"formula": "CaAgBi", "space_group": "P6_3mc", "property": "lattice thermal conductivity", "of": {"temperature_K": 300}, "method": {"name": "the phonons' Boltzmann equation with three-phonon, four-phonon and isotope scattering but none by electrons, and wave-like tunnelling between branches, on forces from r²SCAN+rVV10", "program": "The DFT code, phono3py 4.13 and FourPhonon 1.3, with our own scripts for the force constants", "known_error": "In our test of r²SCAN near 300 K on 44 crystals that are bonded in three dimensions, it lay typically 13% above single crystals' measured values and 50% above polycrystals', and one in ten was off by a factor of 2. None of those was a metal or a magnet, or held hydrogen."}, "notes": ["The crystal is taken as perfectly ordered, and any mixing of its elements on one kind of site, as in a solid solution, would usually lower the conductivity, and greatly if their masses differ widely.", "The conductivity is a mean over directions, for the perfect lattice as it is at 0 K, whether or not that survives to this temperature.", "The force constants were fitted to the forces in 124 randomly displaced supercells, without the long-range forces of Born charges, for which the crystal's gap in r²SCAN+rVV10 is too narrow.", "The strongest bonds set the cubic forces' share, which says little of a loosely held atom.", "The carriers' medians are weighted by the heat that each mode carries, and that of the free path needn't be the product of the other two. These medians follow whichever modes still carry the heat, so more scattering can raise them.", "Branches are counted from the lowest at each wavevector.", "The phonons' mesh has 2,025 wavevectors, and a listed mode's share of the heat is that of all its equivalent wavevectors together. The modes nearest Γ also stand for the longer waves that the mesh misses, so their shares, and those of the lowest frequencies, depend on the mesh. The four-phonon rates are sampled at random, so the lifetime and share of a mode that is scattered mostly that way can be far off.", "Tunnelling between branches is in the conductivity, and is left out of the shares of the heat and of the medians.", "The grains' walls are taken to scatter every phonon. The values by axis within one grain have the bulk crystal's tunnelling.", "As calculated, the crystal has no gap, or one of under 0.1 eV. Heat that electrons carry, which is most of a good metal's, is left out, and so is their scattering of phonons.", "The heat capacity and the diffusivity too are the vibrations' alone.", "Wavevectors q are in the reciprocal axes of the conventional cell.", "The vibrations are calculated without spin–orbit coupling, which can shift them with such heavy atoms."], "caution": "Some of these results are doubtful; see the notes after them.", "values": {"conductivity_W_per_m_K": 1.8, "conductivity_by_axis_W_per_m_K": {"a": 1.8, "b": 1.8, "c": 1.9}, "isotopically_pure_conductivity_W_per_m_K": 1.8, "conductivity_in_100_nm_grains_W_per_m_K": 1.3, "conductivity_by_axis_within_one_100_nm_grain_W_per_m_K": {"a": 1.2, "b": 1.2, "c": 1.6}, "frequency_below_which_heat_is_carried_in_100_nm_grains_cm-1": {"50%": 41, "90%": 153}, "percent_of_heat_by_the_lowest_three_branches_in_100_nm_grains": 64, "lattice_thermal_diffusivity_mm2_per_s": 1.2, "isochoric_heat_capacity_MJ_per_m3_K": 1.55, "heat_carriers": {"median_free_path_nm": 21, "median_speed_km_per_s": 1.6, "median_lifetime_ps": 12, "percent_of_heat_capacity_that_carries_half_the_heat": 1.3}, "frequency_below_which_heat_is_carried_cm-1": {"50%": 35, "90%": 135}, "percent_of_heat_by_frequency_cm-1": {"0 to 20": 24, "20 to 40": 37, "40 to 60": 20, "60 to 80": 3, "80 to 100": 4, "100 to 120": 2, "120 to 140": 1, "140 to 160": 4, "160 to 180": 4, "over 180": 2}, "percent_of_heat_by_branch": {"1": 28, "2": 15, "3": 30, "4": 4, "5": 4, "6": 1, "7 to 18": 17}, "modes_that_carry_the_most_heat": [{"branch": 3, "at": "q = (1/15, 0, 0)", "equivalent_wavevectors": 6, "frequency_cm-1": 19, "speed_km_per_s": 3.5, "lifetime_ps": 80, "percent_of_heat": 7.9}, {"branch": 1, "at": "q = (1/15, 0, 0)", "equivalent_wavevectors": 6, "frequency_cm-1": 9, "speed_km_per_s": 1.6, "lifetime_ps": 210, "percent_of_heat": 4.3}, {"branch": 3, "at": "q = (1/15, 0, 1/9)", "equivalent_wavevectors": 12, "frequency_cm-1": 24, "speed_km_per_s": 3.3, "lifetime_ps": 27, "percent_of_heat": 4.0}, {"branch": 1, "at": "q = (1/15, 0, 1/9)", "equivalent_wavevectors": 12, "frequency_cm-1": 13, "speed_km_per_s": 1.8, "lifetime_ps": 58, "percent_of_heat": 2.7}, {"branch": 3, "at": "q = (1/15, 1/15, 0)", "equivalent_wavevectors": 6, "frequency_cm-1": 31, "speed_km_per_s": 3.1, "lifetime_ps": 40, "percent_of_heat": 2.5}, {"branch": 3, "at": "q = (1/15, 1/15, 1/9)", "equivalent_wavevectors": 12, "frequency_cm-1": 35, "speed_km_per_s": 3.1, "lifetime_ps": 19, "percent_of_heat": 2.1}, {"branch": 2, "at": "q = (1/15, 0, 0)", "equivalent_wavevectors": 6, "frequency_cm-1": 11, "speed_km_per_s": 2.0, "lifetime_ps": 52, "percent_of_heat": 1.8}, {"branch": 3, "at": "q = (2/15, 0, 0)", "equivalent_wavevectors": 6, "frequency_cm-1": 36, "speed_km_per_s": 3.2, "lifetime_ps": 28, "percent_of_heat": 1.6}], "heat_capacity_weighted_anharmonic_linewidth_percent_of_frequency": 2.4, "cubic_forces_at_classical_thermal_displacements_percent_of_harmonic": 23, "four_phonon_percent_of_heat_carrying_phonons_scattering": 15, "tunnelling_percent_of_conductivity": 4}, "structure": {"cell": {"a": 4.826, "c": 7.761}, "sites": [["Ca", "2a", 0, 0, 0], ["Ag", "2b", "1/3", "2/3", 0.1828], ["Bi", "2b", "1/3", "2/3", 0.7842]], "relaxed_in": "r²SCAN+rVV10", "starting_structure": "a calculated one from the Materials Project"}, "ground_state": {"method": "r²SCAN+rVV10", "program": "dft", "energy_above_hull_meV_per_atom": 0, "magnetic_order": "none"}, "notes_on_the_results": {"notes": ["The conductivity would be 19% higher without four-phonon scattering, and 1% higher in the relaxation-time approximation.", "Our own correction for the longest sound waves, which phono3py's mesh samples poorly, gives 10% of the conductivity.", "Tunnelling isn't calculated again for the mean values without four-phonon scattering, with one isotope of each element and in grains, but is held at 0.08 W/(m K).", "By the fitted force constants, the lowest optical mode at Γ is 58 cm⁻¹, moving the atoms mostly perpendicular to c, with 60% of its kinetic energy on Bi and 40% on Ag; and the lowest mode of the waves that double the cell, at M, is 32 cm⁻¹, moving the atoms mostly perpendicular to c, with 52% of its kinetic energy on Bi and 39% on Ag. Under 40 cm⁻¹ the fit can be off by tens of cm⁻¹, and can hide a weak instability.", "A separate calculation of its harmonic spectrum, by frozen waves, found no imaginary mode at its own wavevectors.", "The remaining notes are on the crystal's structure and ground state.", "In r²SCAN+rVV10, a gap as narrow as this crystal's is often half the real one, or less."]}, "run_times": {"this_property": ["Drawing of randomly displaced supercells: 1 s on 4 vCPUs (AMD EPYC).", "r²SCAN+rVV10 single point, 128 runs: from 7 s (18 atoms, 3×3×3 k-mesh) to 48 s (30 atoms, 48 k-points) on 16 vCPUs (AMD EPYC), summing to 50 min.", "phono3py and FourPhonon, phonon Boltzmann transport with three-phonon scattering and randomly sampled four-phonon processes, after a fit of force constants to given forces (6 atoms, 2,025 three-phonon q-points): 2.9 min on 16 vCPUs (AMD EPYC).", "Together these used 14 vCPU-hours."]}}